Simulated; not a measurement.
{"formula": "Cs3NpO4(OH)2·3H2O", "space_group": "C2/c", "property": "Bader charges", "method": {"name": "r²SCAN, with Bader's analysis of the density", "program": "our DFT code", "known_error": "In our tests on over 100 crystals, our DFT code's and VASP's mean charges of an element differed by 0.01 e in the median, and by about 0.3 e at most, in perchlorates, where our DFT code's match a calculation with all the electrons."}, "notes": ["Sites are numbered by element in the order of the structure's list, and are given only where an element's atoms differ by 0.05 e or more.", "A Bader charge is not an oxidation state: in a salt it's usually smaller, and in an alloy it also counts how the atoms share the space.", "Our own script averages the atoms' charges, and gives any maximum of the density on a bond between two like atoms of a non-metal or metalloid to those atoms.", "The values leave out spin–orbit coupling.", "The remaining notes are on the crystal's structure and ground state.", "Where empty 5f levels set the gap, that in r²SCAN can be far narrower than a hybrid functional's, and we haven't tested it against measurement.", "With spin–orbit coupling a gap in r²SCAN is usually too narrow, so it needn't be nearer the real one than the gap without."], "structure": {"cell": {"a": 12.582, "b": 11.5, "c": 8.035, "beta": 92.24}, "sites": [["Cs", "4e", 0, 0.0633, 0.25], ["Cs", "8f", 0.1993, 0.4089, 0.4539], ["Np", "4c", 0.25, 0.25, 0], ["O", "4e", 0, 0.5193, 0.25], ["O", "8f", 0.0715, 0.1839, 0.5817], ["O", "8f", 0.0784, 0.3436, 0.9929], ["O", "8f", 0.186, 0.1238, 0.8817], ["O", "8f", 0.2215, 0.1797, 0.2037], ["H", "8f", 0.0139, 0.2424, 0.5647], ["H", "8f", 0.0303, 0.4275, 0.838], ["H", "8f", 0.0592, 0.385, 0.0921], ["H", "8f", 0.097, 0.186, 0.6975]], "relaxed_in": "r²SCAN", "starting_structure": "a calculated one from the Materials Project"}, "values": {"mean_charges_e": {"Cs": 0.9, "Np": 2.91, "O": -1.16, "H": 0.61}, "charges_of_unlike_sites_e": {"O1": -1.32, "O2": -1.29, "O3": -1.27, "O4": -1.01, "O5": -0.99, "H1": 0.63, "H2": 0.62, "H3": 0.56, "H4": 0.6}, "mean_basin_volumes_Å3": {"Cs": 34.6, "Np": 13.8, "O": 17.3, "H": 2.0}}, "ground_state": {"method": "r²SCAN", "program": "our DFT code", "energy_above_hull_meV_per_atom": 0, "magnetic_order": "none"}, "run_times": {"this_property": ["Our DFT code, r²SCAN single point with Bader charges (42 atoms, 80 k-points): 24 s on 16 vCPUs (AMD EPYC)."]}}